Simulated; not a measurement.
{"formula": "HfTiCu3", "space_group": "P4/nmm", "property": "relaxed structure and formation energy", "method": {"name": "r²SCAN", "program": "dft", "known_error": "On alloys and other crystals with few anions or none in our tests, it missed measured formation enthalpies by 0.05 eV per atom and volumes by 1.5% on average. Its competing phases and elements may have used any of our builds. Put on one zero, their energies agreed within 0.13 meV per atom in nine of ten, but about one magnetic run in fifty ended in another state."}, "notes": ["A learned potential took the relaxation's first steps, and DFT finished it. No distortion of lower symmetry was looked for, except any that an order of spins or orbitals brings, so the crystal may be unstable against one.", "The values with spin–orbit coupling rest on a further run, with no atom moved and the spins started along c. All the others leave it out.", "The hull is built from a list of measured and predicted phases of these elements, in the same method. Most of those were relaxed by a learned potential and then loosely by DFT, which in a few left the potential's cell as it was.", "In our tests the cohesive energies of 22 transition metals missed by 0.4 eV per atom on average, and a compound carries its elements' errors in proportion.", "The states at the Fermi level are averaged over about 0.1 eV.", "A label such as Cu1 counts that element's sites, in the structure's order.", "The formation energy is relative to hcp Hf, ω-Ti (lower in r²SCAN than its usual form) and fcc Cu.", "Our list of phases has no other structure of this formula, so none was compared."], "caution": "Some of these results are doubtful; see the notes after them.", "values": {"formation_energy_eV_per_atom": -0.132, "energy_above_hull_meV_per_atom": 34, "cohesive_energy_eV_per_atom": 4.68, "band_gap_eV": 0.0, "states_at_fermi_level_per_eV_per_atom": 0.29, "unenhanced_sommerfeld_coefficient_mJ_per_K2_per_mol_of_atoms": 0.68, "density_g_per_cm3": 9.5, "volume_Å3_per_atom": 14.57, "magnetic_order": "antiferromagnetic", "kind_of_order_is_decided_in_this_method": false, "net_moment_μB_per_formula_unit": 0.0, "formation_energy_with_spin_orbit_eV_per_atom": -0.133, "band_gap_with_spin_orbit_eV": 0.0, "states_at_fermi_level_with_spin_orbit_per_eV_per_atom": 0.29, "dimensions_of_bonding": 3, "is_polar": false, "nearest_neighbours_Å": {"Cu–Cu": 2.55, "Ti–Cu": 2.63, "Hf–Cu": 2.72}, "neighbours": {"Hf": "10 Cu (4 at 2.72, 5 at 2.74 and 1 at 2.75 Å) and 4 Hf at 3.20 Å", "Ti": "6 Cu (1 at 2.63, 4 at 2.66 and 1 at 3.06 Å) and 8 Ti (4 at 2.81 and 4 at 3.20 Å)", "Cu1": "4 Cu at 2.58 Å, 5 Ti (4 at 2.66 and 1 at 3.06 Å) and 1 Hf at 2.75 Å", "Cu2": "5 Cu (4 at 2.58 and 1 at 3.07 Å), 1 Ti at 2.63 Å and 4 Hf at 2.72 Å", "Cu3": "5 Cu (4 at 2.55 and 1 at 3.07 Å) and 5 Hf at 2.74 Å"}, "lowest_mixture_of_other_formulas": [{"formula": "TiCu", "space_group": "P4/nmm", "share_of_atoms": 0.4, "formation_energy_eV_per_atom": -0.143, "structure_is_from": "the Materials Project"}, {"formula": "Hf7Cu10", "space_group": "Cmce", "share_of_atoms": 0.352, "formation_energy_eV_per_atom": -0.19, "structure_is_from": "the Materials Project"}, {"formula": "Hf2Cu7", "space_group": "C2/m", "share_of_atoms": 0.248, "formation_energy_eV_per_atom": -0.168, "structure_is_by_analogy": true}], "energy_above_that_mixture_meV_per_atom": 34}, "structure": {"origin_choice": 2, "cell": {"a": 3.197, "c": 14.257}, "sites": [["Hf", "2c", 0.25, 0.25, 0.1506], ["Ti", "2c", 0.25, 0.25, 0.5583], ["Cu", "2c", 0.25, 0.25, 0.3437], ["Cu", "2c", 0.25, 0.25, 0.743], ["Cu", "2c", 0.25, 0.25, 0.9584]], "relaxed_in": "r²SCAN", "before_relaxation": {"source": "a calculated one, made by putting other elements into a structure from the Materials Project or the Crystallography Open Database and relaxing it with the learned potential PET-OMat", "space_group": "P4/nmm", "origin_choice": 2, "cell": {"a": 3.22, "c": 14.319}, "sites": [["Hf", "2c", 0.25, 0.25, 0.1505], ["Ti", "2c", 0.25, 0.25, 0.5575], ["Cu", "2c", 0.25, 0.25, 0.3445], ["Cu", "2c", 0.25, 0.25, 0.743], ["Cu", "2c", 0.25, 0.25, 0.9577]]}}, "notes_on_the_results": {"notes": ["The magnetic order is undecided, since the lowest states are too close to rank with confidence. Only some starts reach its moments, and DFT often gives such a metal moments that the real one lacks, so this one's may not be real.", "Its electrons could fill whole bands, but these overlap the next by at least 1.56 eV."]}, "run_times": {"relaxation_and_ground_state": ["The learned potential PET-MAD, first guess at the structure, which DFT may not use (10 atoms): 11 s on 4 vCPUs (AMD EPYC).", "r²SCAN single point, 6 runs (10 atoms): from 10 s (256 k-points, light settings) to 19 s (676 k-points) on 4 vCPUs (AMD EPYC), summing to 92 s.", "r²SCAN single point, 7 runs (spin-polarised): from 14 s (20 atoms, 128 k-points, light settings) to 94 s (40 atoms, 64 k-points, light settings) on 16 vCPUs (AMD EPYC), summing to 4.2 min.", "r²SCAN relaxation (10 atoms, 256 k-points, spin-polarised, 5 steps): 14 s on 16 vCPUs (AMD EPYC).", "r²SCAN single point with band energies (10 atoms, 676 k-points, bands at 162 k-points, spin-polarised): 43 s on 16 vCPUs (AMD EPYC).", "r²SCAN single point with density of states (10 atoms, 162 k-points, 1,296-point k-mesh for the density of states, spin-polarised): 27 s on 16 vCPUs (AMD EPYC).", "r²SCAN+SOC single point with density of states (10 atoms, 162 k-points, 1,296-point k-mesh for the density of states): 36 s on 16 vCPUs (AMD EPYC).", "Together these used 1.8 vCPU-hours."]}}